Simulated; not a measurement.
{"formula": "Ta3CSb", "space_group": "Cmcm", "property": "electric field gradients and quadrupole couplings", "method": {"name": "r²SCAN", "program": "dft", "known_error": "In our tests on 74 crystals, 83 quadrupole couplings of various elements lay typically 10% from the measured ones, and within 25% four times in five, though small ones can be far off."}, "notes": ["The gradients are for atoms at rest. Vzz is the tensor's principal value of largest size. A coupling is the size of eQVzz/h, for the isotope's tabulated quadrupole moment Q (Stone, IAEA, INDC(NDS)-0833, 2021). A site's number counts its element's sites in the structure's order.", "Spin–orbit coupling is left out, which can move the gradients at and beside Ta and Sb. In our tests it moved some heavy elements' by next to nothing, and Bi's in Bi₂Se₃ by over half."], "caution": "Some of these results are doubtful; see the notes after them.", "values": {"sites": {"Ta1": {"Vzz_1e21_V_per_m2": -51.5, "asymmetry": 0.27, "isotope": "181Ta", "quadrupole_coupling_size_MHz": 3949, "highest_NQR_line_MHz": 840}, "Ta2": {"Vzz_1e21_V_per_m2": 3.46, "asymmetry": 0.39, "isotope": "181Ta", "quadrupole_coupling_size_MHz": 265, "highest_NQR_line_MHz": 56.0}, "C": {"Vzz_1e21_V_per_m2": -1.08, "asymmetry": 0.01}, "Sb": {"Vzz_1e21_V_per_m2": 3.46, "asymmetry": 0.11, "Vzz_axis": "along b", "isotope": "121Sb", "quadrupole_coupling_size_MHz": 45.5, "highest_NQR_line_MHz": 13.6}}}, "structure": {"cell": {"a": 3.38, "b": 11.515, "c": 8.327}, "sites": [["Ta", "4c", 0, 0.0368, 0.25], ["Ta", "8f", 0, 0.3811, 0.0523], ["C", "4a", 0, 0, 0], ["Sb", "4c", 0, 0.7374, 0.25]], "relaxed_in": "r²SCAN", "starting_structure": "a guess, made by putting other elements into a structure that a learned potential had relaxed, and scaling its cell"}, "ground_state": {"method": "r²SCAN", "program": "dft", "energy_above_hull_meV_per_atom": 192, "magnetic_order": "none"}, "notes_on_the_results": {"notes": ["By Löwdin's projections, Sb's p orbital along the axis of Vzz holds 1.19 electrons, and the two across it 1.22 each on average. These counts move charge from anions to cations, so they compare only between sites with like neighbours, and to about 0.03 electron. In our tests an imbalance of under 0.2 electron followed the gradient poorly.", "At Ta1, Ta2 and C, a coarser mesh of k-points may change the gradient by up to a quarter, or by 0.04 × 10²¹ V/m² where it is small."]}, "run_times": {"this_property": ["r²SCAN single point with electric field gradients, 2 runs (10 atoms): 12 s (1,176 k-points) and 22 s (2,430 k-points) on 16 vCPUs (AMD EPYC).", "r²SCAN single point (10 atoms, 600 k-points): 40 s on 4 vCPUs (Intel Xeon).", "Together these used 12 vCPU-minutes."]}}